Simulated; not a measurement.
{"formula": "Ca8In2Bi", "space_group": "C2/m", "property": "magnetic ground state among collinear orders", "method": {"name": "r²SCAN", "program": "dft", "known_error": "On metals with no moment on V to Ni or in an f shell in our tests, it told rightly whether a magnet has a net moment or is an antiferromagnet in 4 of 7, gave moments to 7 of 18 that have no magnetic order, and made weak magnets' moments several times too large. Its competing phases and elements may have used any of our builds. Put on one zero, their energies agreed within 0.13 meV per atom in nine of ten, but about one magnetic run in fifty ended in another state."}, "notes": ["The moments are spins alone, and a site's is that within a sphere whose radius is about 0.4 of its atom's shortest bond.", "A label such as Ca1 counts that element's sites, in the structure's order.", "The values with spin–orbit coupling rest on a further run, with no atom moved and the spins started along c. All the others leave it out.", "The polarisation is averaged over about 0.1 eV."], "caution": "Some of these results are doubtful; see the notes after them.", "structure": {"cell": {"a": 19.284, "b": 5.402, "c": 7.65, "beta": 110.23}, "sites": [["Ca", "4i", 0.0974, 0, 0.449], ["Ca", "4i", 0.166, 0, 0.9515], ["Ca", "4i", 0.2953, 0, 0.6979], ["Ca", "4i", 0.4749, 0, 0.2284], ["In", "4i", 0.3198, 0, 0.3044], ["Bi", "2a", 0, 0, 0]], "relaxed_in": "r²SCAN", "starting_structure": "a calculated one from the Alexandria database"}, "values": {"magnetic_order": "ferromagnetic", "kind_of_order_is_decided_in_this_method": false, "net_moment_μB_per_formula_unit": 1.27, "magnetisation_T": 0.039, "site_moments_μB": {"Ca1": 0.05, "Ca2": 0.04, "Ca3": 0.07, "Ca4": 0.05, "In": -0.03}, "spin_polarisation_at_fermi_level_percent": 25, "with_spin_orbit": {"net_spin_moment_μB_per_formula_unit": 0.39}, "without_it_on_the_same_k_points": {"net_spin_moment_μB_per_formula_unit": 0.39}, "list_of_orders": [{"order": "parallel spins", "energy_meV_per_magnetic_atom": -2.6}, {"order": "no moments", "energy_meV_per_magnetic_atom": 0}]}, "ground_state": {"method": "r²SCAN", "program": "dft", "energy_above_hull_meV_per_atom": 59}, "notes_on_the_results": {"notes": ["By their coarse meshes of k-points, the list's energies can be several meV off.", "The magnetic order is undecided, since the lowest states are too close to rank with confidence. One of them has no moments, and the values are for another. DFT often gives a metal weak moments that the real one lacks, so this one's may not be real.", "This is the lowest state found from eight collinear starts. The list's distances and energies, per magnetic atom, are from rougher runs with fewer k-points, on the structure relaxed from parallel spins. With the full k-points, and relaxed only where that promised a gain, the best other state lies 2.8 meV per magnetic atom higher. The atoms that count as magnetic here are 7/8 of the Ca and half of the In.", "Its states at the Fermi level have no value with spin–orbit coupling, since the ground state and the further runs with it and without it don't all have the same net moment, which may or may not be the coupling's doing."]}}